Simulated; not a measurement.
{"formula": "Zr9Al4O3", "space_group": "P6_3/mmc", "property": "relaxed structure and formation energy", "method": {"name": "r²SCAN", "program": "dft", "known_error": "On alloys and other crystals with few anions or none in our tests, it missed measured formation enthalpies by 0.05 eV per atom and volumes by 1.5% on average. Its competing phases and elements may have used any of our builds. Put on one zero, their energies agreed within 0.13 meV per atom in nine of ten, but about one magnetic run in fifty ended in another state."}, "notes": ["A learned potential took the relaxation's first steps, and DFT finished it. No distortion of lower symmetry was looked for, except any that an order of spins or orbitals brings, so the crystal may be unstable against one.", "The hull is built from a list of measured and predicted phases of these elements, in the same method. Most of those were relaxed by a learned potential and then loosely by DFT, which in a few left the potential's cell as it was.", "In our tests the cohesive energies of 22 transition metals missed by 0.4 eV per atom on average, and a compound carries its elements' errors in proportion.", "The states at the Fermi level are averaged over about 0.1 eV.", "A label such as Zr1 counts that element's sites, in the structure's order.", "The formation energy is relative to ω-Zr (lower in r²SCAN than its usual form), fcc Al and O₂ molecules.", "Our list of phases has no other structure of this formula, so none was compared."], "values": {"formation_energy_eV_per_atom": -1.382, "energy_above_hull_meV_per_atom": 12, "cohesive_energy_eV_per_atom": 6.01, "band_gap_eV": 0.0, "states_at_fermi_level_per_eV_per_atom": 0.7, "unenhanced_sommerfeld_coefficient_mJ_per_K2_per_mol_of_atoms": 1.64, "density_g_per_cm3": 5.99, "volume_Å3_per_atom": 16.92, "magnetic_order": "none", "dimensions_of_bonding": 3, "is_polar": false, "nearest_neighbours_Å": {"Zr–O": 2.24, "Al–Al": 2.7}, "neighbours": {"Zr1": "2 O at 2.24 Å (142° apart), 2 Al at 2.84 Å and 10 Zr (2 at 3.02, 4 at 3.20 and 4 at 3.23 Å)", "Zr2": "2 O at 2.30 Å (137° apart), 4 Al (1 at 3.04, 2 at 3.11 and 1 at 3.15 Å) and 9 Zr at 3.12 to 3.29 Å", "Al1": "6 Al at 2.70 Å and 6 Zr at 3.15 Å [icosahedron]", "Al2": "4 Al (2 at 2.70 and 2 at 2.90 Å) and 8 Zr (2 at 2.84, 2 at 3.04 and 4 at 3.11 Å) [icosahedron]", "O": "6 Zr (2 at 2.24 and 4 at 2.30 Å) [OZr₆ octahedron]"}, "lowest_mixture_of_other_formulas": [{"formula": "Zr4Al3", "space_group": "P6/mmm", "share_of_atoms": 0.583, "formation_energy_eV_per_atom": -0.512, "structure_is_from": "the Materials Project"}, {"formula": "ZrO", "space_group": "P-62m", "share_of_atoms": 0.292, "formation_energy_eV_per_atom": -2.905, "structure_is_by_analogy": true}, {"formula": "Zr2O", "space_group": "P-31m", "share_of_atoms": 0.125, "formation_energy_eV_per_atom": -1.985, "structure_is_from": "OQMD"}], "energy_above_that_mixture_meV_per_atom": 12}, "structure": {"cell": {"a": 8.584, "c": 8.484}, "sites": [["Zr", "6h", 0.4507, 0.9014, 0.25], ["Zr", "12k", 0.2083, 0.4166, 0.5662], ["Al", "2a", 0, 0, 0], ["Al", "6h", 0.1128, 0.2256, 0.25], ["O", "6g", 0.5, 0, 0]], "relaxed_in": "r²SCAN", "before_relaxation": {"source": "a guess, made by putting other elements into another crystal's structure, and relaxing or resizing it with learned potentials", "space_group": "P6_3/mmc", "cell": {"a": 8.588, "c": 8.518}, "sites": [["Zr", "6h", 0.4522, 0.9044, 0.25], ["Zr", "12k", 0.2053, 0.4106, 0.5639], ["Al", "2a", 0, 0, 0], ["Al", "6h", 0.1115, 0.223, 0.25], ["O", "6g", 0.5, 0, 0]]}}, "notes_on_the_results": {"notes": ["The relaxed crystal is itself among the listed phases, one built by analogy with a form of Zr₉Re₄O₃.", "No lower state came from starting with parallel or opposed spins. The first, coarse run had moments, which died in the relaxation."]}, "run_times": {"relaxation_and_ground_state": ["The learned potential PET-MAD, first guess at the structure, which DFT may not use (32 atoms): 11 s on 4 vCPUs (AMD EPYC).", "r²SCAN single point, 2 runs (32 atoms): 20 s (80 k-points, light settings) and 28 s (3×3×3 k-mesh, spin-polarised) on 4 vCPUs (AMD EPYC).", "r²SCAN single point, 13 runs: from 10 s to 2.9 min (both of those: 32 atoms, 80 k-points, spin-polarised, light settings) on 16 vCPUs (AMD EPYC), summing to 7.3 min.", "r²SCAN relaxation, 2 runs (32 atoms, 5×5×5 k-mesh, spin-polarised, 7 steps): 43 to 54 s each on 16 vCPUs (AMD EPYC).", "r²SCAN single point with band energies (32 atoms, 5×5×5 k-mesh, bands at 58 k-points): 34 s on 16 vCPUs (AMD EPYC).", "Together these used 2.6 vCPU-hours."]}}